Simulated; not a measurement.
{"film": "amorphous Ga–Zn oxide (Ga:Zn = 2:1)", "defect": "one H in an oxygen vacancy", "method": "Plane-wave PAW DFT in VASP 6.6.1, with the potentials In_d, Ga_d_GW, Zn, O and H, at 450 eV, in a periodic amorphous cell of about 72 metal atoms, made self-consistent at the one k-point (¼, ¼, ¼). Each run begins with a rough one in PBEsol, which in a charged cell gives a BRMIX warning, as it starts from neutral atoms. Every run is a single point at a structure that r²SCAN relaxed in our DFT code, in a cell that a learned potential had quenched. A defect's structure is a minimum from a search about one site. It needn't be the lowest there, nor its charge the stable one. The cell has one defect for about 100 O, and a uniform background cancels any charge. Its O are matched to the perfect film's by the least movement, which also names any vacant site, and a distance from the defect is from the nearest of that site and its H. r²SCAN and LAK are meta-GGAs, and HSE06 is a screened hybrid. A quadrupole coupling, as NMR sees it, is C_Q = eQV_zz/h, where V_zz is the largest principal value in size of the electric field gradient at the nucleus, with the atoms at rest and no spin. η is that tensor's asymmetry, from 0 to 1, and near 1 the sign of C_Q means little. Q is 2.85783 for ²H, −25.58 for ¹⁷O, 772 for ¹¹⁵In, 107 for ⁷¹Ga and 122 for ⁶⁷Zn, in mb (Pyykkö, Mol. Phys. 116, 1328, 2018), the last good to 8%. The cores are frozen, so their polarisation is left out. The atoms described are any H, any hydroxyl's O, the nearest metal to any H on metal and, where electrons are trapped, the nearby metal or pair of metals whose spheres gain most s electrons in r²SCAN. Beside an H, those must also match the metals that hold the electrons in our DFT code. If that leaves no O or no metal, the most changed one is added, which is that within 4 Å whose 1s level the defect moves most, up or down. In, Ga and Zn count as bonded to O within 2.65, 2.35 and 2.5 Å, and to H within 2.45, 2.2 and 2.25, and H to O within 1.3.", "film's_making": "The film is modelled by 8 cubic, periodic and stoichiometric cells of 168 atoms, with no surface and no hydrogen of their own. A learned potential cooled each from a melt, at 10 K/ps from 1,900 to 700 K, at no pressure. r²SCAN relaxed the cells to zero pressure, though a cube keeps a shear stress of about 1 GPa, and aged them: it put a vacancy (neutral, and +2) or a proton at each O, or a hydride beside each metal atom, relaxed, undid that and relaxed again, and kept any form that was over 0.04 eV lower with no O–O or metal–metal bond. A wider search can still find lower ones. A sputtered or ALD film isn't made so, and its structure may differ.", "known_errors": "Against PySCF's r²SCAN with all electrons in 11 small molecules, the gradients at In, Ga and Zn were on average 10 to 12% too small with the usual potentials, and 2 to 4% with semicore ones, which free the next s and p shells. With either they were about 4% too small at O, and 3% too large at H. In four cells of amorphous InGaZnO₄, semicore potentials raised In's by 10%, Ga's by 9% and Zn's by 4%. No value here is corrected for that. In five defects' cells with the usual potentials, a cutoff of 600 eV or four k-points moved an element's in r²SCAN by under 1% on average. No larger cell was tried, and no second code has repeated a film.", "lab_check": "Against seven measured couplings of Zn, Ga and O in crystalline oxides and hydroxides, r²SCAN's median miss was 20%, which misses our bar of 15%, LAK's 20% and HSE06's 18%. r²SCAN's were 20 to 26% too small at three Ga, 43% at the one Zn, and up to 17% too large at three O. With semicore potentials, which we tried afterwards, its median miss was 18%. We found none at In or H, or in a film.", "series": "Quadrupole couplings: single H atoms in oxygen vacancies in amorphous Ga–Zn oxide (Ga:Zn = 2:1)", "cell": {"name": "cell 6, site 112", "atoms_with_no_defect": "Ga48 Zn24 O96", "side_Å": 12.84, "film's_density_g/cm³": 5.08}, "charge": "+1", "hydrogen_is": "H on metal", "metals_about_the_vacant_site_in_the_perfect_film": "Ga3", "atoms_within_4_Å_of_the_defect_or_described_below,_by_their_numbers_in_this_cell,_xyz_in_Å": "the vacant site: -0.23 0.02 0.08; H 167: 0.00 0.00 0.00; Ga 39: 0.57 0.30 1.42; Ga 1: 1.70 1.52 -1.06; O 122: -0.92 -2.51 0.39; O 113: 2.18 1.24 0.88; O 100: 0.32 -1.09 2.61; O 130: -2.75 0.80 1.20; O 90: -0.29 1.57 2.55; O 114: 0.37 2.89 -0.04; O 126: 2.52 -0.07 -1.58; O 139: 0.57 1.73 -2.53; Ga 29: -3.45 -0.12 -0.15; O 165: -0.84 -0.96 -3.00; Ga 4: 0.49 -3.26 -0.41; Zn 51: -1.11 -2.44 2.27; Zn 50: -2.08 0.54 2.96; Ga 33: 3.17 -1.35 -0.44; Ga 25: -0.56 3.18 1.58; O 75: -3.10 0.90 -1.77; O 158: -3.28 -1.75 -0.90; O 133: 2.22 -2.88 -0.73; O 149: 3.31 -1.12 1.38; Zn 65: -2.71 -0.90 -2.63; Ga 34: -0.05 0.51 -3.76; Zn 70: -0.13 3.48 -1.82; Ga 36: -2.27 -3.31 -0.76", "nuclei": [{"nucleus": "²H of atom 167", "is": "an H on metal", "neighbours_(and_how_many_O_each_metal_has)": "Ga at 1.56 Å (3 O); nearest O at 2.66 and 2.70 Å", "C_Q_MHz": {"r²SCAN": 0.072, "LAK": 0.075, "HSE06": 0.073}, "η": {"r²SCAN": 0.09, "LAK": 0.09, "HSE06": 0.09}}, {"nucleus": "¹⁷O of atom 75", "is": "the most changed O within 4 Å", "neighbours_(and_how_many_O_each_metal_has)": "Ga at 1.93 Å (4 O), Ga at 1.94 Å (4 O), Zn at 2.03 Å (4 O), Ga at 2.09 Å (5 O)", "from_the_defect_Å": 3.52, "in_the_perfect_film": "Ga at 1.94 Å (4 O), Ga at 1.95 Å (4 O), Ga at 1.99 Å (5 O), Zn at 2.09 Å (4 O)", "moved_from_there_Å": 0.37, "in_the_perfect_film_in_r²SCAN": {"C_Q_MHz": 2.89, "η": 1.0}, "C_Q_MHz": {"r²SCAN": -4.43, "LAK": -4.21, "HSE06": -4.57}, "η": {"r²SCAN": 0.96, "LAK": 0.95, "HSE06": 0.97}}, {"nucleus": "⁷¹Ga of atom 39", "is": "the nearest metal to an H on metal", "neighbours": "O at 1.84, 1.90 and 1.94 Å; H at 1.56 Å; nearest metal Ga at 2.98 Å", "from_the_defect_Å": 1.56, "in_the_perfect_film": "O at 1.80, 1.86, 1.88 and 1.90 Å; nearest metal Ga at 2.78 Å", "moved_from_there_Å": 0.33, "in_the_perfect_film_in_r²SCAN": {"C_Q_MHz": -23.6, "η": 0.57}, "C_Q_MHz": {"r²SCAN": -28.1, "LAK": -27.9, "HSE06": -28.7}, "η": {"r²SCAN": 0.91, "LAK": 0.92, "HSE06": 0.91}}], "other_atoms_within_4_Å": {"columns": "the atom (and its neighbours), its distance from the defect in Å, C_Q in MHz in the perfect film in r²SCAN, the same here in r²SCAN, LAK and HSE06, and η here in r²SCAN", "rows": ["Ga 1 (5 O) 2.51 21.7 24.1 24.4 24.9 0.43", "O 122 (Ga2Zn) 2.64 4.83 4.43 4.19 4.55 0.79", "O 113 (Ga3Zn) 2.66 3.98 3.07 3.02 3.14 0.44", "O 100 (Ga2Zn) 2.82 5.23 4.95 4.66 5.11 0.76", "O 130 (GaZn2) 2.86 4.00 4.85 4.59 4.93 0.96", "O 90 (Ga2Zn2) 2.91 2.11 2.35 2.25 2.46 0.28", "O 114 (Ga2Zn2) 2.91 -4.02 -3.96 -3.74 -4.11 0.86", "O 126 (Ga2Zn) 2.98 5.64 5.37 4.98 5.57 0.40", "O 139 (Ga2Zn) 3.11 4.98 -5.13 -4.80 -5.36 0.96", "Ga 29 (4 O) 3.23 22.9 -30.5 -30.7 -32.0 0.35", "O 165 (GaZn2) 3.26 4.06 4.38 3.99 4.59 0.70", "Ga 4 (4 O) 3.32 -29.6 -28.6 -28.6 -30.1 0.48", "Zn 51 (4 O) 3.41 19.7 21.2 21.5 21.6 0.81", "Zn 50 (4 O) 3.46 33.2 33.2 33.9 33.6 0.67", "Ga 33 (4 O) 3.47 -16.1 13.9 13.9 14.5 0.93", "Ga 25 (4 O) 3.51 -23.3 -23.6 -23.6 -24.8 0.25", "O 158 (Ga2Zn) 3.66 -3.56 4.63 -4.34 4.80 0.98", "O 133 (Ga3) 3.71 5.88 5.89 5.56 6.06 0.47", "O 149 (Ga2Zn) 3.75 5.11 5.14 4.81 5.29 0.33", "Zn 65 (4 O) 3.78 28.7 24.6 24.9 25.0 0.52", "Ga 34 (4 O) 3.79 12.0 13.0 12.9 13.4 0.93", "Zn 70 (4 O) 3.93 19.7 18.9 19.2 19.3 0.74", "Ga 36 (5 O) 4.00 -4.6 -4.9 -4.8 -5.0 0.97"]}, "run_times": ["r²SCAN ground state, with core levels and field gradients, in VASP, 2 runs (168 atoms): 411 to 575 s each on 16 vCPUs (Intel Xeon).", "LAK ground state, with core levels and field gradients, in VASP (168 atoms): 607 s on 16 vCPUs (AMD EPYC).", "HSE06 ground state, with core levels and field gradients, in VASP (168 atoms): 3,392 s on 16 vCPUs (AMD EPYC)."]}